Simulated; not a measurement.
{"property": "formation energy and charge levels of a defect in a 2D semiconductor or insulator", "host": "monolayer WSe₂ (2H)", "formula": "WSe2", "defect": "Ca on a site of Se", "symbol": "Ca_Se", "series": ["Atoms on a site of Se, in monolayer WSe₂, with what is put in changing", "Monolayers with Ca on the site of an anion, with the host changing"], "method": "Plane-wave PAW DFT in our DFT code, on a free-standing monolayer that repeats only in its plane, with no symmetry and no vibrations. r²SCAN+rVV10 made 85 rough relaxations in a cell of 48 sites at one k-point, from different sites, remade bonds, random moves and net spins, and from the lowest neutral shapes among 120 relaxations in a learned potential. The search had no starts from the learned potential PET-MAD. In 3,051 other cases its starts gave a neutral form over 0.1 eV (4% of a typical gap) below the other first starts' in 1.0%, and such a form of another defect in 2.4%. That test covered only neutral states. r²SCAN+rVV10 relaxed the lowest few at each charge in the main cell of 108 sites at Γ, and HSE06, which has no dispersion here, relaxed the lowest few of those, and each charge's shape at the next. r²SCAN+rVV10 also tried HSE06's lowest. rev-vdW-DF2 relaxed only r²SCAN+rVV10's lowest, or failing that HSE06's. Each of these three functionals has its own lattice, which is held. Forces were brought under 0.025 eV/Å. The charges from −2 to +2 were tried. The screened hybrid is a single point on HSE06's structure. It is r²SCAN with a share of exact exchange that follows the sheet's calculated screening, from 6% at short range to 100% at long range. Spin–orbit coupling is only in the values that name it, which are single points with any moment along the normal. Each listed charge's lowest state in the main cell was tested by our DFT code's search for lower electronic states. A charged cell is corrected to a lone defect by our own form of the dielectric-slab correction (after Komsa and others, Phys. Rev. X 4, 031044), with r²SCAN+rVV10's static polarisabilities and the far atoms' potentials.", "lab_check_and_known_error": "This kind missed its lab check for levels, sites and ionisation energies, and passed it for the type of doping. The levels were measured by tunnelling in Mo and W dichalcogenides on substrates, while these sheets are free, and are themselves uncertain by 0.1 to 0.35 eV. With spin–orbit shifts added, HSE06's one-electron levels missed 21 measured depths by 0.30 eV on average (14% of the gap, against a mark of 10%), mostly by being shallower, and ordered 87% of clearly different pairs rightly. Its charge transition levels missed 12 by 0.29 eV (15%), the screened hybrid's by 0.27 (14%), and both ordered only 55% rightly. HSE06 had the measured type of doping in 24 of 26 cases, and the site, shape or spin in 10 of 14, some of them measured on thicker crystals, and two hosts' ionisation energies missed by 3% on average. Before doubtful measurements were set aside those were 25 of 29, 10 of 15 and, for three hosts, 6%. No formation energy was checked against a measurement. In r²SCAN+rVV10, and mostly in Mo and W dichalcogenides, a cell about twice as large moved formation energies and levels by 0.02 eV on average (under 1% of the mean energy or gap), though a shallow carrier's can move by 0.2. In that functional VASP repeated 49 formation energies to 0.02 eV on average (0.7% of their mean size), and 99 levels to under 0.01 eV (0.3% of the gap). In 59 cases from across this kind, a search with three times the starts found an HSE06 state that was over 0.1 eV lower (4% of a typical gap) at 10 of 195 charges, by up to 0.85 eV, though at none in a Mo or W dichalcogenide.", "definitions": "A defect counts as named while its guests stay near their sites and no other atom leaves its own by most of a bond. Other defects of the same atoms, such as swaps, weren't searched in full. Charge transition levels are thermodynamic, between the lowest shapes and spins found at each charge, and include the weakly screened energy of charging a sheet in vacuum. Of the band gaps, only the screened hybrid's and G₀W₀'s have that energy too, so a level just beyond another method's edge (a negative depth) can be inside a free sheet's gap. The screened hybrid's depths can be a few tenths of an eV too large, as its gap is mostly wider than G₀W₀'s and lacks spin–orbit coupling. A substrate or a dielectric would narrow the gap, and make donors and acceptors shallower. A carrier spreads over the cell if its mean weight on the outer half of the atoms is over 60% of that on all. A charge that is only such a carrier isn't counted, and a method that doesn't hold a charge has no value for its levels. A defect that is positive at mid-gap acts as a donor, and one that is negative as an acceptor, while a neutral one may still be a deep trap. There two charges are given where a level lies within 0.1 eV, and a neutral defect's spread carrier counts as given up. The screening length is 2π times the in-plane polarisability. One-electron levels are Kohn–Sham eigenvalues above that method's valence band, aligned by the far atoms with no charge correction. They're among the ten bands on either side of the last filled one, less those that spread over the cell. Without spin or spin–orbit coupling each holds two electrons. HSE06's solid reservoirs have r²SCAN+rVV10's cells, which are scaled to its own minimum unless they hold layers, chains or molecules. In a limit that is rich in one of the host's elements, the monolayer sets the other's, and no further compound is considered. A method in which the monolayer is unstable against its elements has no such limits. Heights count from the bent sheet, and nearest atoms are in Å from the defect's middle, with z along the normal. Moments are Hirshfeld's. A small v is a vacancy.", "notes": ["In r²SCAN+rVV10 the level to the charge -2 lies well inside the conduction band, and isn't listed."], "host_values": {"lattice_constants_Å": {"HSE06": [3.287], "r²SCAN+rVV10": [3.299], "rev-vdW-DF2": [3.304]}, "bonds_in_HSE06_Å": {"W–Se": [2.52]}, "band_gap_eV": {"HSE06": 2.08, "screened hybrid": 2.58, "r²SCAN+rVV10": 1.7, "rev-vdW-DF2": 1.6, "r²SCAN+rVV10 with spin–orbit coupling": 1.41, "G₀W₀ from r²SCAN, on HSE06's structure": 2.35}, "valence_band_from_the_vacuum_eV": {"HSE06": -5.47, "screened hybrid": -5.77, "r²SCAN+rVV10": -5.34, "rev-vdW-DF2": -5.31, "r²SCAN+rVV10 with spin–orbit coupling": -5.09}, "static_screening_length_in_r²SCAN+rVV10_Å": 44.1, "formation_energy_eV_per_formula_unit": {"HSE06": -1.94, "r²SCAN+rVV10": -1.62, "rev-vdW-DF2": -1.48}}, "formation_energy_when_neutral_eV": {"from fcc Ca and solid Se (P3_121)": {"HSE06": 1.82, "r²SCAN+rVV10": 1.61, "rev-vdW-DF2": 1.66}, "on the two limits": "They are lower bounds, since a guest's own compounds with the host's elements may form first, which can raise them by several eV.", "W-rich, with Ca from fcc Ca": {"HSE06": 0.85, "r²SCAN+rVV10": 0.8, "rev-vdW-DF2": 0.92}, "Se-rich, with Ca from fcc Ca": {"HSE06": 1.82, "r²SCAN+rVV10": 1.61, "rev-vdW-DF2": 1.66}}, "charge_with_the_Fermi_level_at_mid_gap": {"HSE06": "0", "screened hybrid": "0", "r²SCAN+rVV10": "0", "rev-vdW-DF2": "0"}, "charges_stable_within_the_gap": {"HSE06": [1, 0, -1], "screened hybrid": [1, 0, -1]}, "charge_transition_levels": [{"transition": "(+2/+1)", "from_the_vacuum_eV": {"HSE06": -5.88, "screened hybrid": -5.93, "r²SCAN+rVV10": -5.93, "rev-vdW-DF2": -5.91, "r²SCAN+rVV10 with spin–orbit coupling": -5.88}, "above_the_valence_band_eV": {"HSE06": -0.41, "screened hybrid": -0.16, "r²SCAN+rVV10": -0.58, "rev-vdW-DF2": -0.59, "r²SCAN+rVV10 with spin–orbit coupling": -0.79}, "below_the_conduction_band_eV": {"HSE06": 2.48, "screened hybrid": 2.74, "r²SCAN+rVV10": 2.28, "rev-vdW-DF2": 2.19, "r²SCAN+rVV10 with spin–orbit coupling": 2.2}}, {"transition": "(+1/0)", "from_the_vacuum_eV": {"HSE06": -4.87, "screened hybrid": -4.9, "r²SCAN+rVV10": -4.9, "rev-vdW-DF2": -4.88, "r²SCAN+rVV10 with spin–orbit coupling": -4.87}, "above_the_valence_band_eV": {"HSE06": 0.6, "screened hybrid": 0.86, "r²SCAN+rVV10": 0.44, "rev-vdW-DF2": 0.44, "r²SCAN+rVV10 with spin–orbit coupling": 0.22}, "below_the_conduction_band_eV": {"HSE06": 1.47, "screened hybrid": 1.71, "r²SCAN+rVV10": 1.26, "rev-vdW-DF2": 1.16, "r²SCAN+rVV10 with spin–orbit coupling": 1.19}}, {"transition": "(0/-1)", "from_the_vacuum_eV": {"HSE06": -3.62, "screened hybrid": -3.65, "r²SCAN+rVV10": -3.7, "rev-vdW-DF2": -3.85, "r²SCAN+rVV10 with spin–orbit coupling": -3.7}, "above_the_valence_band_eV": {"HSE06": 1.85, "screened hybrid": 2.12, "r²SCAN+rVV10": 1.65, "rev-vdW-DF2": 1.47, "r²SCAN+rVV10 with spin–orbit coupling": 1.39}, "below_the_conduction_band_eV": {"HSE06": 0.23, "screened hybrid": 0.46, "r²SCAN+rVV10": 0.05, "rev-vdW-DF2": 0.13, "r²SCAN+rVV10 with spin–orbit coupling": 0.02}}], "agreement_of_the_methods": "HSE06, r²SCAN+rVV10 and rev-vdW-DF2 agree on the sign of the formation energy from the elements, and span 0.21 eV, or 12% of the largest. HSE06, screened hybrid, r²SCAN+rVV10 and rev-vdW-DF2 agree on its charge at mid-gap. From the vacuum, the 4 functionals' (+2/+1) levels span 0.05 eV, or 2% of HSE06's gap. From the vacuum, the 4 functionals' (+1/0) levels span 0.03 eV, or 1% of HSE06's gap. From the vacuum, the 4 functionals' (0/-1) levels span 0.23 eV, or 11% of HSE06's gap.", "states": [{"charge": 2, "method": "HSE06", "net_spin_μB": 0, "structure": "One Ca lies 1.04 Å outwards and 0.06 Å sideways from a site of Se, with 6 Se at 3.27 (×2), 3.33 (×2) and 3.38 (×2) Å and 3 W at 3.29 (×2) and 3.33 Å.", "Bader_charges_e": ["Ca +1.56"], "one_electron_levels_in_the_gap_eV": {"HSE06": ["1.00 (×2): empty, 62% on W, 28% on Se, 11% on Ca", "1.88: empty, 39% on Se, 38% on W, 23% on Ca"], "r²SCAN+rVV10 with spin–orbit coupling": ["0.35 (×2): empty", "0.47 (×2): empty", "1.28 (×2): empty"]}, "charge_correction_eV": 3.31, "nearest_atoms": ["Ca 0.00 0.00 2.61", "W -1.59 0.92 -0.17", "W -0.05 -1.75 -0.18", "W 1.49 0.92 -0.18", "Se 1.53 -2.71 1.58", "Se 1.52 2.77 1.58", "Se -3.22 0.02 1.58", "Se -1.63 2.77 1.58", "Se 3.11 0.02 1.58", "Se -1.64 -2.71 1.58", "Se -0.05 0.03 -1.93"]}, {"charge": 1, "method": "HSE06", "net_spin_μB": 1, "structure": "One Ca lies 0.90 Å outwards and 0.26 Å sideways from a site of Se, with 6 Se at 3.10 (×2), 3.26, 3.28 and 3.54 (×2) Å and 3 W at 3.12 and 3.25 (×2) Å.", "largest_moments_μB": ["W 0.54", "W 0.13", "Ca 0.10", "W 0.09"], "Bader_charges_e": ["Ca +1.49"], "one_electron_levels_in_the_gap_eV": {"HSE06": ["0.27: up, filled, 63% on W, 28% on Se, 8% on Ca", "1.34: up, empty, 63% on W, 27% on Se, 10% on Ca", "2.07: up, empty, 45% on W, 38% on Se, 17% on Ca", "1.35: down, empty, 62% on W, 27% on Se, 10% on Ca", "1.46: down, empty, 62% on W, 27% on Se, 11% on Ca"], "r²SCAN+rVV10 with spin–orbit coupling": ["0.11: filled", "0.69: empty", "0.73: empty", "0.85: empty"]}, "charge_correction_eV": 0.89, "nearest_atoms": ["Ca 0.00 0.00 2.47", "W 1.51 1.21 -0.15", "W -1.49 1.21 -0.15", "W 0.02 -1.61 -0.20", "Se -1.57 -2.51 1.58", "Se 1.61 -2.51 1.58", "Se 3.15 0.27 1.58", "Se -3.12 0.27 1.58", "Se 1.58 3.04 1.59", "Se -1.55 3.05 1.59", "Se 0.01 0.24 -1.90"]}, {"charge": 0, "method": "HSE06", "net_spin_μB": 2, "structure": "One Ca lies 0.77 Å outwards from a site of Se, with 3 W at 3.11 Å and 6 Se at 3.27 Å.", "largest_moments_μB": ["W 0.54", "W 0.54", "W 0.54", "Ca 0.19", "W -0.05", "W -0.05", "W -0.05"], "Bader_charges_e": ["Ca +1.43"], "one_electron_levels_in_the_gap_eV": {"HSE06": ["0.54 (×2): up, filled, 63% on W, 27% on Se, 9% on Ca", "1.79 (×2): down, empty, 62% on W, 28% on Se, 11% on Ca"], "r²SCAN+rVV10 with spin–orbit coupling": ["0.34: filled", "0.45: filled", "1.08: empty", "1.21: empty"]}, "nearest_atoms": ["Ca 0.00 0.00 2.34", "W -1.61 0.93 -0.17", "W -0.01 -1.85 -0.17", "W 1.59 0.93 -0.17", "Se 1.59 -2.75 1.59", "Se -1.60 2.76 1.59", "Se -3.19 0.00 1.59", "Se 3.18 0.00 1.59", "Se 1.58 2.76 1.59", "Se -1.61 -2.76 1.59", "Se -0.01 0.00 -1.86"], "next_states_found": [{"higher_by_eV": {"HSE06": 0.09}, "net_spin_μB": 0, "structure": "One Ca lies 0.80 Å outwards and 0.29 Å sideways from a site of Se, with 3 W at 3.05 and 3.18 (×2) Å and 4 Se at 3.06 (×2) and 3.21 (×2) Å. Of the host's atoms, these have drawn together: W–W from 3.29 to 2.90 Å."}, {"higher_by_eV": {"HSE06": 0.14}, "net_spin_μB": 0, "structure": "One Ca lies 0.78 Å outwards from a site of Se, with 3 W at 3.12 Å and 6 Se at 3.25 (×2), 3.27 (×2) and 3.29 (×2) Å. Its moments are opposed (a broken-symmetry state), so this isn't a true gap between multiplets."}]}, {"charge": -1, "method": "HSE06", "net_spin_μB": 1, "structure": "One Ca lies 0.69 Å outwards and 0.10 Å sideways from a site of Se, with 3 W at 3.05 and 3.07 (×2) Å and 6 Se at 3.18, 3.20, 3.24 (×2) and 3.37 (×2) Å.", "largest_moments_μB": ["W 0.46", "W 0.37", "W -0.12", "Ca 0.10"], "Bader_charges_e": ["Ca +1.37"], "one_electron_levels_in_the_gap_eV": {"HSE06": ["0.98 (×2): up, filled, 64% on W, 26% on Se, 10% on Ca", "1.16: down, filled, 64% on W, 26% on Se, 10% on Ca"], "r²SCAN+rVV10 with spin–orbit coupling": ["0.74: filled", "0.86: filled", "0.92: filled"]}, "charge_correction_eV": 0.64, "nearest_atoms": ["Ca 0.00 0.00 2.27", "W 1.56 1.07 -0.15", "W -1.55 1.09 -0.15", "W 0.02 -1.81 -0.19", "Se -3.15 0.11 1.58", "Se 3.16 0.10 1.58", "Se -1.58 -2.68 1.58", "Se 1.60 -2.68 1.59", "Se 1.57 2.90 1.60", "Se -1.57 2.90 1.60", "Se 0.00 0.09 -1.84"]}], "lowest_neutral_shapes_of_the_search": [{"method": "r²SCAN+rVV10, roughly, in the small cell", "above_the_lowest_eV": 0.0, "net_spin_μB": 2, "structure": "One Ca lies 0.76 Å outwards from a site of Se, with 3 W at 3.10 Å and 6 Se at 3.28 (×5) and 3.30 Å."}, {"method": "r²SCAN+rVV10, roughly, in the small cell", "above_the_lowest_eV": 0.05, "net_spin_μB": 0, "structure": "One Ca lies 0.79 Å outwards and 0.28 Å sideways from a site of Se, with 3 W at 3.05 and 3.17 (×2) Å and 4 Se at 3.08 (×2) and 3.24 (×2) Å. Of the host's atoms, these have drawn together: W–W from 3.30 to 2.92 Å."}, {"method": "r²SCAN+rVV10, roughly, in the small cell", "above_the_lowest_eV": 1.95, "net_spin_μB": 0, "structure": "One Ca lies 0.35 Å outwards from a site of Se, with 7 Se at 2.84, 3.26 (×2), 3.30 (×3) and 3.32 Å and 3 W at 3.12 (×2) and 3.13 Å."}], "run_times": ["r²SCAN+rVV10 single point in our DFT code (48 atoms): 18 s on 4 vCPUs (AMD EPYC).", "r²SCAN+rVV10 rough relaxations of the search, up to eight in turn, in our DFT code, 20 runs (48 atoms): 64 to 2,454 s each on 4 vCPUs (AMD EPYC 9755).", "relaxations with a learned potential, and not DFT (48 atoms): 5 s on one shared H100.", "r²SCAN+rVV10 single point in our DFT code, 6 runs (108 atoms): 36 to 167 s each on 16 vCPUs (AMD EPYC, AMD EPYC 9755, Intel Xeon 6975P-C).", "r²SCAN+rVV10 relaxation in our DFT code, 8 runs (108 atoms): 121 to 394 s each on 16 vCPUs (AMD EPYC 9755, Intel Xeon 6975P-C).", "HSE06 single point in our DFT code (108 atoms): 14 s on one H200.", "HSE06 relaxation in our DFT code, 11 runs (108 atoms): 14 to 35 s each on one H100.", "HSE06 search for a lower electronic state in our DFT code, 5 runs (108 atoms): 42 to 103 s each on one H100.", "r²SCAN+rVV10 search for a lower electronic state in our DFT code, 5 runs (108 atoms): 453 to 936 s each on 16 vCPUs (AMD EPYC 9755, Intel Xeon 6975P-C).", "screened hybrid single point in our DFT code (108 atoms): 24 s on one H100.", "screened hybrid single point with a search for a lower electronic state in our DFT code, 4 runs (108 atoms): 42 to 148 s each on one H100.", "rev-vdW-DF2 single point in our DFT code (108 atoms): 27 s on 16 vCPUs (AMD EPYC).", "rev-vdW-DF2 relaxation with a search for a lower electronic state in our DFT code, 4 runs (108 atoms): 134 to 395 s each on 16 vCPUs (AMD EPYC 9755).", "r²SCAN+rVV10 spin–orbit single point in our DFT code (108 atoms): 14 s on one H100.", "r²SCAN+rVV10 spin–orbit single point with a search for a lower electronic state in our DFT code, 4 runs (108 atoms): 22 to 68 s each on one H100."]}